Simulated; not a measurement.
{"formula": "Cu2CdGeS4", "space_group": "Pmn2_1", "property": "point defect", "of": {"defect": "S vacancy", "site": ["S", "4b", 0.2304, 0.8449, 0.863]}, "method": {"name": "r²SCAN supercell at one k-point, searched from several starting structures in PBEsol, corrected for its size, and set against HSE06's band edges", "program": "VASP 6.6.1, with our DFT code for the band edges and the permittivity, and pydefect 0.10.1 for the correction", "known_error": "Seven anion vacancies' levels were 0.6 eV from measured ones on average; formation energies were 0.5 eV off for Schottky and Frenkel pairs, nearly all in halides, and a like calculation of neutral oxygen vacancies was 0.8 eV off."}, "notes": ["The remaining notes are on the crystal's structure and ground state.", "r²SCAN puts Cu's and Ag's filled d levels too high, so such a compound's gap is typically 0.6 to 1.1 eV too narrow, and can close."], "caution": "Some of these results are doubtful; see the notes after them.", "structure": {"cell": {"a": 7.698, "b": 6.536, "c": 6.293}, "sites": [["Cu", "4b", 0.2494, 0.172, 0], ["Cd", "2a", 0, 0.3423, 0.498], ["Ge", "2a", 0, 0.6776, 0.9958], ["S", "2a", 0, 0.3451, 0.9027], ["S", "2a", 0, 0.7047, 0.3523], ["S", "4b", 0.2304, 0.8449, 0.863]], "relaxed_in": "r²SCAN", "starting_structure": "a measured one from the Crystallography Open Database"}, "values": {"host_band_gap_eV": 1.67, "stable_charges": [0], "further_charges_may_be_stable": true, "transition_levels": [], "formation_energy_with_fermi_level_at_valence_band_top_eV": {"0": 1.34}, "formation_energy_with_fermi_level_in_mid_gap_eV": 1.34, "growth_for_these_energies": {"favours_the_defect": "most", "chemical_potentials_from_elements_at_0_K_eV": {"S": -0.77}, "in_equilibrium_with": ["elemental Ge", "solid CdS from the Materials Project", "solid Cu₅Ge₂S₇ (structure by analogy)"]}, "opposite_growth": {"chemical_potentials_from_elements_at_0_K_eV": {"S": -0.47}, "in_equilibrium_with": ["solid CdS from the Materials Project", "solid Cd₂GeS₄ (structure by analogy)", "solid Cu₅Ge₂S₇ (structure by analogy)"], "adds_to_formation_energy_eV": 0.3}}, "ground_state": {"method": "r²SCAN", "program": "our DFT code", "energy_above_hull_meV_per_atom": 0, "magnetic_order": "none"}, "notes_on_the_results": {"notes": ["Charges from +2 to 0 were calculated, in a supercell of 64 atoms whose images lie 11.9 Å apart. There, at one mean-value k-point, away from Γ, VASP relaxed eight defect structures with PBEsol, and then, with r²SCAN, the best at each charge that the defect held. A relaxation stops, often at its first step in the second functional, once it is predicted to gain under 4 meV more in the first or 8 meV in the second, and that gain is counted. One that runs out of steps may have up to 50 meV left. The size correction (after Kumagai and Oba) uses a static permittivity of 9.8 to 10.7 by axis. Of three sites it is on the one that is lowest at a charge of +2, by 0.10 and 0.19 eV in PBEsol. Its other charges were started only there, and on another site its levels may differ.", "Aligned by the mean electrostatic potential, HSE06's valence-band top lies 0.69 eV below r²SCAN's, and its conduction-band bottom 0.16 eV above r²SCAN's, whose gap is 0.83 eV with the supercell's settings. Unless it is said below, a deep level stays put while those edges move, so its depth changes by that edge's shift.", "The defect is neutral at every Fermi level, with no level in the gap.", "At a charge of 0, its nearest Ge (at first 2.24 Å away) moves about 0.4 Å inwards, its 2 nearest Cu (at first 2.30 Å away) move about 0.55 Å outwards, and its nearest Cd (at first 2.55 Å away) moves about 0.45 Å inwards.", "No run was made at a negative charge, since the search stops where PBEsol shows no level of the defect's own for more electrons, so such a state isn't ruled out."]}, "run_times": {"this_property": ["Our DFT code, r²SCAN single point (16 atoms, 36 k-points): 9 s on 4 vCPUs (AMD EPYC).", "Our DFT code, HSE06 single point (16 atoms, 54 k-points): 75 s on 16 vCPUs (AMD EPYC).", "Our DFT code, r²SCAN single point with band energies (16 atoms, 64 k-points, bands at 4 k-points): 14 s on 4 vCPUs (AMD EPYC).", "Our DFT code, r²SCAN DFPT Γ-point phonons, permittivity and Born charges with their ground state (16 atoms, 72 k-points, 504-point k-mesh for the density and further k-points of its own for the field's response): 3.0 min on 16 vCPUs (AMD EPYC).", "pydefect, finite-size charge corrections, 5 runs: 2 to 3 s each on 4 vCPUs (AMD EPYC), summing to 11 s.", "Its runs, timed or not, include those on the perfect crystal, and any on an element, but not those behind its hull of competing phases."]}}